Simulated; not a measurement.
{"title": "A matched pair for the selective deposition of Ru: RuCp₂, with Hacac as the inhibitor, on TiN(100) and on Si₃N₄", "precursor": "RuCp₂ [bis(cyclopentadienyl)ruthenium]", "inhibitor": "Hacac [acetylacetone (enol)]", "co-reactant": "H₂ [hydrogen]", "series": ["Selective deposition: each precursor, after Hacac [acetylacetone (enol)], on two surfaces. The first is bare TiN(100), and the second is amorphous Si₃N₄ with 4.3 NH₂ and 4.3 NH per nm²", "Selective deposition: RuCp₂ [bis(cyclopentadienyl)ruthenium], after each inhibitor, on two surfaces. The first is bare TiN(100), and the second is amorphous Si₃N₄ with 4.3 NH₂ and 4.3 NH per nm²"], "method": "Plane-wave PAW DFT, on periodic slabs. Learned potentials quenched any glass and proposed the poses and paths, and r²SCAN+rVV10 refined the lowest, so it gives the structures, bond lengths and charges. The other functionals' energies are single points on those structures, with hybrids only where the slab has a gap. A lower pose or path may exist, and only a few sorts of first reaction were searched. On a layer those were up to three sorts at what is left of the surface, and one attack on the inhibitor.", "known_errors": "Such calculations failed our test of whether they predict a measured selectivity. A kinetic rule, which we fixed beforehand, turned their energies into a call of growth on one surface, on the other, or with no selectivity. It was right for 22 of 50 published cases (44%), where always saying “no selectivity” is right for 25. Of the 25 selective cases it got 6 and had 3 backwards, and it called 9 of the other 25 selective. Where all the functionals agreed it was right for 19 of 38. On 24 further cases it got 11, as does that same guess. This tests the slabs, the energies and that rule together, and says nothing of any one energy's accuracy. The simpler comparisons of rates that are given here weren't tested themselves, and neither they nor the methods' agreement should be read as a forecast of whether or where a film grows. Each surface is one small, ideal patch, which is taken to stay as it is. A rate is that of the most reactive site that was found, however scarce, so a face with few such sites can seem as reactive as one with many. Steps, grain boundaries, dirt, later reactions, the precursor's decomposition in the gas and the growth of nuclei are left out, so a ratio of first steps' rates isn't a film's selectivity. This method's transition states missed our check against measurements: r²SCAN+rVV10 put 18 of 19, mostly of small molecules on silicon and metals, lower against the gas than experiments do, and was off by 0.38 eV on average (76% of their mean size, or 3.7 decades in a rate at 250 °C), and rev-vdW-DF2 by 0.30 eV (59%). A second check judged r²SCAN+rVV10's mean errors by pass marks that we fixed beforehand. Its measurements are mostly of small molecules, and its desorptions mostly of weakly bound ones, near 200 K. The 55 free-energy barriers to desorption from metals were 22% off, mostly too high, which passes, but is no better than guessing one value for all (rev-vdW-DF2 was 30% off, mostly too low, and misses). Without Au and Ag r²SCAN+rVV10's error is 32%, which would miss. The 31 on bare oxides and graphite were 18% off, which passes (rev-vdW-DF2 was 29% off, and misses). The 20 prefactors of desorption were 1.5 decades off, mostly too high, which only just passes, but is no better than guessing one value for all. The 16 free-energy barriers to a first reaction on metals were 26% off, mostly too low, which misses (rev-vdW-DF2 was 26% off, mostly too low, and misses). The 14 free-energy barriers to a layer's decomposition on metals were 51% off, mostly too high, which misses, and is no better than guessing one value for all (rev-vdW-DF2 was 50% off, and misses). The worst was four times too high, in a perfect layer that left its fragments no free site, and 3 more layers gave no value. The 10 chances that a precursor reacts at a collision were 4.2 decades off, too high in 8, which misses, and is no better than guessing one value for all (rev-vdW-DF2 was 4.0 decades off, too high in 8, and misses). About half of those references are our estimates from the dose that saturates a face, whereas the calculation is for its best site. The 12 chances that H₂ or CH₄ reacts at a collision with a metal were 1.6 decades off, too high in 12, which passes (rev-vdW-DF2 was 1.0 decades off, too high in 10, and passes). The 43 full layers' densities were 27% off, which misses. On metals the outcome was right for 42 of 43 molecules that react on heating, and 18 of 27 that leave whole, which misses. Another 5 of its slowest cases hadn't ended. No rate was checked for a precursor of Mo, Ru or Hf, on a native oxide, or for any precursor on a layer. The Si₃N₄ slab isn't in its lowest form. The values here count from the slab as it was prepared, unless they say otherwise.", "definitions": "Energies are electronic ones, in eV, with no zero-point term. A binding energy, a top and a reaction energy count from the surface and the molecule apart, and are negative where they lie lower. A reaction's top is its highest saddle, or what stands in for one, and its products may lie higher still. Its barrier is that top above the whole molecule's bound state, as it's given. No barrier was searched between that state and the gas or a path's start, so the desorption barrier is taken as the binding's size. A reaction's values are those of the site where its path was followed, and its product may lie lower at another. A table of the fastest reaction's rates takes each method's own fastest at each temperature. But on a layer each reaction's way in from the gas was followed too, and gives the top where it's the harder step. A layer's loss counts from the intact layer, with any co-reactant apart. It's that of one of the better-held molecules, so a weaker one may go sooner, and the last ones later. A method that has no value for it is given r²SCAN+rVV10's in the fates. Those and the uptakes are a freshly dosed layer's, before any co-reactant. A star marks what is bound to the surface, and ·H a molecule or ligand that has taken up a hydrogen.", "rates": {"about": "Rates are by transition-state theory, from each named method's energies on r²SCAN+rVV10's structures, with a value for each temperature. The spread is the range of the methods' logarithms. rev-vdW-DF2 and optB88-vdW are close kin, so their agreement shows little. Gases are ideal, with their translation, rigid rotation, symmetry number and spin. Calculated vibrations are r²SCAN+rVV10's harmonic ones, of the whole molecule and of the surface's light atoms that it engages. A small imaginary one counts as real, and any under 50 cm⁻¹ is raised to that. Estimated vibrations come from a rule of ours, which turns a gas's rigid motions into soft vibrations and is fitted to calculated ones, so their prefactors are only typical ones. On 919 calculated states, most of them outside that fit, it misses the free energy's thermal part by 12% on average (about 13-fold in a rate at 280 °C), and by far more with bulky ligands, so it's shifted to match a like calculated state where there is one. For a bulky precursor that is bonded or reacting on an insulator's layer, that shift instead comes from fits of ours to how tightly its structure is held, made on about 4,000 calculated states. With each face left out in turn, they miss those states' thermal part by 5% on average (about threefold in a rate at 250 °C). They're less sure in the most crowded states, and at a top that is no saddle. On a conductor's layer the same fits are used, and are less sure, since they were made on insulators. They're corrected there by half of their mean miss on the clean face, for that precursor or else for others. Every site is taken to cover 0.2 nm², to match the calculated one, to ignore its neighbours and to trap each molecule that strikes it while it's empty. Desorption follows from that by detailed balance. “At once” marks a constant over kT/h, about 10¹³ s⁻¹, where this theory fails and no spread is given. A reaction's rate is how fast an unreacted site is converted for good, if that were its only reaction. A product can fall back until its by-product leaves, or until a further step uses it up, which is assumed to take a second. Only the time that a site spends unreacted is counted, so a rate can exceed that step's. A layer's group that leaves as a molecule counts as lost only once it's in the gas. An H atom that splits off an arriving molecule on a metal is assumed not to return. The rate includes the wait for a molecule, so it can't exceed the collisions, and methods that all reach that limit may still differ on the barrier. Tunnelling, other conformers and a weakly bound molecule's free gliding are left out, so the spread isn't the whole error. These are single steps on an ideal face, and not rates of growth.", "celsius": [150, 250, 350], "pressures_Pa": {"precursor": 10, "inhibitor": 100, "co-reactant": 100}}, "surfaces": {"TiN(100)": {"is": "bare TiN(100)", "work_function_eV": {"r²SCAN+rVV10": 2.79}}, "Si₃N₄": {"is": "amorphous Si₃N₄ with 4.3 NH₂ and 4.3 NH per nm²", "note": "This is one patch of 1.2 nm² of one glass, whose sites differ from each other and from other patches'. Its top has tetrahedra that share an edge, which may be unusually reactive.", "slab's_band_edges_from_the_vacuum_eV": {"r²SCAN+rVV10": {"highest_filled": -4.53, "lowest_empty": -0.76}, "HSE06-D3(BJ)": {"highest_filled": -5.15, "lowest_empty": -0.75}}}}, "precursor_on_the_clean_surfaces": {"Si₃N₄": {"cell": "1.16 nm², 105 atoms before the gas, 1×1 k-points and 510 eV", "whole_molecule": {"held_by": "no bond or hydrogen bond, going by distances", "shortest_distances_Å": {"its Ru to the face's H": 2.95}, "bader_charge_of_the_bound_molecule_e": 0.0, "binding_energy_eV": {"r²SCAN+rVV10": -0.82, "rev-vdW-DF2": -0.7, "optB88-vdW": -0.9, "HSE06-D3(BJ)": -0.89, "ωB97M-V": -0.9, "spread": "0.20 eV (24%)"}, "vibrations": "calculated", "desorption": {"log10_prefactor_per_second_at_250_C": 16.5, "log10_rate_constant_per_second": {"r²SCAN+rVV10": [8.2, 9.8, 10.9], "rev-vdW-DF2": [9.6, 10.9, 11.8], "optB88-vdW": [7.2, 9.0, 10.2], "HSE06-D3(BJ)": [7.3, 9.1, 10.2], "ωB97M-V": [7.2, 9.0, 10.2], "spread": [2.4, 1.9, 1.6]}}}, "fastest_reaction_by_r²SCAN+rVV10_at_250_C": {"equation": "N–H* + RuCp₂ → N–Ru(C₅H₅)* + CpH", "sort": "exchange of its C₅H₅ with the face's N–H", "lengths_at_its_top_Å": {"N–H, parting": 1.48, "H–C, forming": 1.27, "Ru–N, forming": 2.16}, "reaction_energy_with_the_by_product_in_the_gas_eV": {"r²SCAN+rVV10": 1.96, "rev-vdW-DF2": 1.85, "optB88-vdW": 1.65, "HSE06-D3(BJ)": 1.93, "ωB97M-V": 2.05, "spread": "0.40 eV (20%)"}, "desorption_barrier_of_the_by_product_eV": {"r²SCAN+rVV10": 0.98, "rev-vdW-DF2": 0.87, "optB88-vdW": 0.92, "HSE06-D3(BJ)": 0.82, "ωB97M-V": 0.84, "spread": "0.16 eV (16%)"}, "vibrations": "calculated", "log10_prefactor_per_second_at_250_C": 12.0}}}, "inhibitor_on_the_clean_surfaces": {"TiN(100)": {"cell": "1.16 nm², 104 atoms before the gas, 3×3 k-points and 540 eV", "whole_molecule": {"held_by": "2 bonds between its O and the face's Ti and 1 bond between its C and the face's Ti", "shortest_distances_Å": {"its O to the face's Ti": 1.99, "its C to the face's Ti": 2.27}, "its_most_stretched_bond": "C–O, by 14%", "bader_charge_of_the_bound_molecule_e": -1.17, "binding_energy_eV": {"r²SCAN+rVV10": -2.19, "rev-vdW-DF2": -1.7, "optB88-vdW": -1.95, "spread": "0.49 eV (22%)"}, "vibrations": "calculated", "desorption": {"log10_prefactor_per_second_at_250_C": 19.9, "log10_rate_constant_per_second": {"r²SCAN+rVV10": [-0.6, 2.7], "rev-vdW-DF2": [0.3, 4.1, 6.6], "optB88-vdW": [-2.6, 1.8, 4.7]}}}, "fastest_reaction_by_r²SCAN+rVV10_at_250_C": {"equation": "Hacac → acac* + H*, by O–H scission, with the H going to the face's N", "doubts": ["Some of these results are doubtful; see the notes after them."], "sort": "scission of its O–H bond at the face's N", "lengths_at_its_top_Å": {"O–H, parting": 1.14, "H–N, forming": 1.37}, "bader_charge_of_the_gas's_atoms_at_its_end_e": -0.5, "vibrations": "calculated", "log10_prefactor_per_second_at_250_C": 14.4, "notes_on_the_results": {"doubts": ["By r²SCAN+rVV10 at 250 °C its H could return within a second, so its rate holds only if that H is carried off."]}}, "other_reactions": [{"equation": "Hacac → C₅H₇O₂* + H*, by C–H scission, with the H going to the face's N", "notes_on_the_results": {"doubts": ["At 250 °C its product mostly falls back."]}}]}, "Si₃N₄": {"cell": "1.16 nm², 105 atoms before the gas, 1×1 k-points and 540 eV", "whole_molecule": {"held_by": "2 hydrogen bonds between its O and the face's H", "shortest_distances_Å": {"its O to the face's H": 2.11}, "bader_charge_of_the_bound_molecule_e": 0.0, "binding_energy_eV": {"r²SCAN+rVV10": -0.72, "rev-vdW-DF2": -0.67, "optB88-vdW": -0.85, "HSE06-D3(BJ)": -0.76, "ωB97M-V": -0.76, "spread": "0.18 eV (25%)"}, "vibrations": "calculated", "desorption": {"log10_prefactor_per_second_at_250_C": 17.4, "log10_rate_constant_per_second": {"r²SCAN+rVV10": [10.2, 11.6, 12.5], "rev-vdW-DF2": [10.8, 12.0, 12.9], "optB88-vdW": [8.6, 10.3, 11.4], "HSE06-D3(BJ)": [9.7, 11.2, 12.2], "ωB97M-V": [9.6, 11.1, 12.1], "spread": [2.2, 1.7, 1.5]}}}, "fastest_reaction_by_r²SCAN+rVV10_at_250_C": {"equation": "NH₂* + Hacac → acac* + NH₃ (one of its paths)", "doubts": ["Its top is the highest structure on the lowest way through all that DFT's search calculated, and may be no true saddle.", "Some of these results are doubtful; see the notes after them."], "sort": "condensation of its O–H with the face's N–H group", "lengths_at_its_top_Å": {"O–H, parting": 1.83, "H–N, forming": 1.02, "Si–O, forming": 1.73}, "reaction_energy_with_the_by_product_in_the_gas_eV": {"r²SCAN+rVV10": -0.43, "rev-vdW-DF2": -0.37, "optB88-vdW": -0.56, "HSE06-D3(BJ)": -0.5, "ωB97M-V": -0.58, "spread": "0.21 eV (49%)"}, "vibrations": "calculated", "log10_prefactor_per_second_at_250_C": 11.9, "notes_on_the_results": {"doubts": ["An approximate top stands in for its transition state, so its rate is rough."]}}, "other_reactions": [{"equation": "Hacac → acac* + H*, by O–H scission, opening one of the face's Si–N bonds", "notes_on_the_results": {"doubts": ["At 250 °C its product mostly falls back."]}}, {"equation": "NH₂* + Hacac → acac* + NH₃ (one of its paths)", "r²SCAN+rVV10": {"reaction_energy_with_the_by_product_in_the_gas_eV": -0.04, "the_same_with_the_product_settled_to_a_lower_form_which_the_rates_do_not_use_eV": -0.2}}]}}, "inhibitor_layers": {"TiN(100)": {"form": "a layer of C₅H₇O₂ from Hacac, held by O–Ti bonds (Hacac → C₅H₇O₂* + ½ H₂)", "doubts": ["Some of these results are doubtful; see the notes after them."], "molecules_in_the_cell": 6, "molecules_per_nm2": 3.4, "height_Å": 5.0, "bonds_to_the_face": {"O–Ti": {"for_each_molecule": 2.0, "mean_Å": 1.98}}, "share_of_the_face_hidden_from_above": 0.95, "widest_opening_from_above_Å": 0.7, "widest_opening_with_one_missing_Å": 2.2, "energy_of_adding_the_first_eV": {"r²SCAN+rVV10": -2.22, "rev-vdW-DF2": -1.87, "optB88-vdW": -2.12, "spread": "0.35 eV (16%)"}, "loss_by_H₂": {"equation": "C₅H₇O₂* + H₂ → Hacac + H*", "note": "In r²SCAN+rVV10 its top is crossed far faster than this, and the rate is set by the escape of what leaves.", "reaction_energy_with_the_by_product_adsorbed_eV": {"r²SCAN+rVV10": 0.97, "rev-vdW-DF2": 1.17, "optB88-vdW": 1.17, "spread": "0.20 eV (21%)"}, "reaction_energy_with_the_by_product_in_the_gas_eV": {"r²SCAN+rVV10": 2.23, "rev-vdW-DF2": 1.91, "optB88-vdW": 2.25, "spread": "0.34 eV (15%)"}, "vibrations": "calculated", "log10_rate_per_molecule_per_second": {"r²SCAN+rVV10": [-16.7, -11.6, -8.1], "rev-vdW-DF2": [-12.9, -9.2, -7.2], "optB88-vdW": [-16.9, -11.8, -8.3], "spread": [4.0, 2.6, 1.1]}}, "notes_on_the_results": {"doubts": ["The program warned of the cell with 3 molecules (density in vacuum).", "The program warned of the cell with 4 molecules (density in vacuum).", "The program warned of the cell with 5 molecules (density in vacuum).", "The program warned of the cell with 7 molecules (density in vacuum).", "The program warned of the layer with a hole (density in vacuum)."]}}, "Si₃N₄": {"form": "a layer of C₅H₇O₂ from Hacac, held by O–Si bonds, in place of some of the face's NH₂ (Hacac + NH₂* → C₅H₇O₂* + NH₃)", "molecules_in_the_cell": 4, "molecules_per_nm2": 3.4, "height_Å": 4.0, "bonds_to_the_face": {"O–Si": {"for_each_molecule": 1.0, "mean_Å": 1.68}}, "hydrogen_bonds": {"the face's N–H to its O": {"for_each_molecule": 1.0, "mean_Å": 2.02}}, "share_of_the_face_hidden_from_above": 0.93, "widest_opening_from_above_Å": 1.2, "widest_opening_with_one_missing_Å": 3.9, "face's_protons_left_in_the_cell": {"N–H": 7}, "energy_of_adding_the_first_eV": {"r²SCAN+rVV10": -0.43, "rev-vdW-DF2": -0.37, "optB88-vdW": -0.56, "HSE06-D3(BJ)": -0.5, "ωB97M-V": -0.58, "spread": "0.21 eV (49%)"}, "notes_on_the_results": {"doubts": ["By r²SCAN+rVV10 this form wouldn't be taken up in 100 s at 100 Pa and then stay for a second, between 100 and 300 °C, so the layer may not form."]}}}, "precursor_on_a_full_layer": {"TiN(100)": {"cell": "1.78 nm², with 244 atoms in the slab and its layer, 2×2 k-points and a cutoff of 540 eV", "not_searched": ["The clean face's reaction RuCp₂ → Ru(C₅H₅)* + C₅H₅* wasn't searched here."], "whole_molecule": {"held_by": "no bond or hydrogen bond, going by distances", "shortest_distances_Å": {"its H to an inhibitor's H": 2.2}, "height_of_its_Ru_above_the_undisturbed_layer's_highest_heavy_atom_Å": 3.4, "bader_charge_of_the_bound_molecule_e": 0.0, "binding_energy_eV": {"r²SCAN+rVV10": -0.58, "rev-vdW-DF2": -0.51, "optB88-vdW": -0.72, "spread": "0.21 eV (36%)"}, "vibrations": "estimated", "desorption": {"log10_prefactor_per_second_at_250_C": 16.3, "log10_rate_constant_per_second": {"r²SCAN+rVV10": [10.7, 11.8, 12.5], "rev-vdW-DF2": [11.6, 12.5, 13.1], "optB88-vdW": [9.1, 10.5, 11.4], "spread": [2.5, 2.0, 1.7]}}}}, "Si₃N₄": "It isn't given here, since this layer isn't shown to stay at any of these temperatures, by any of the methods."}, "precursor_on_a_layer_with_one_molecule_missing": {"TiN(100)": {"cell": "1.78 nm², with 230 atoms in the slab and its layer, 2×2 k-points and a cutoff of 540 eV", "not_searched": ["The clean face's reaction RuCp₂ → Ru(C₅H₅)* + C₅H₅* wasn't searched here.", "The products of scission of one of its C–H bonds on the face's metal atoms didn't keep their bonds as DFT relaxed them."], "whole_molecule": {"held_by": "no bond or hydrogen bond, going by distances", "shortest_distances_Å": {"its Ru to an inhibitor's H": 2.97}, "height_of_its_Ru_above_the_undisturbed_layer's_highest_heavy_atom_Å": 2.9, "bader_charge_of_the_bound_molecule_e": 0.01, "binding_energy_eV": {"r²SCAN+rVV10": -0.56, "rev-vdW-DF2": -0.48, "optB88-vdW": -0.68, "spread": "0.20 eV (36%)"}, "vibrations": "estimated", "desorption": {"log10_prefactor_per_second_at_250_C": 16.3, "log10_rate_constant_per_second": {"r²SCAN+rVV10": [10.9, 12.0, 12.7], "rev-vdW-DF2": [11.9, 12.8, "at once"], "optB88-vdW": [9.5, 10.8, 11.7], "spread": [2.4, 2.0, null]}}}, "fastest_reaction_by_r²SCAN+rVV10_at_250_C": {"equation": "RuCp₂ → C₁₀H₉Ru* + H*, by C–H scission, with the H going to the face's N", "doubts": ["Some of these results are doubtful; see the notes after them."], "sort": "scission of one of its C–H bonds at the face's N", "lengths_at_its_top_Å": {"C–H, parting": 1.67, "H–N, forming": 1.27}, "reaction_energy_eV": {"r²SCAN+rVV10": 1.25, "rev-vdW-DF2": 1.67, "optB88-vdW": 1.38, "spread": "0.42 eV (34%)"}, "vibrations": "estimated", "log10_prefactor_per_second_at_250_C": 11.0, "notes_on_the_results": {"doubts": ["By r²SCAN+rVV10 at 250 °C its product mostly falls back, so its rate rests on the assumed further step, and would be higher if that is quicker."]}}}, "Si₃N₄": "It isn't given here, since this layer isn't shown to stay at any of these temperatures, by any of the methods."}, "comparison": {"about": "These are calculated steps on ideal slabs, and no forecast of whether or where a film grows, even where the methods agree. A rule that we built on such steps called 22 of 50 published cases of selective deposition rightly (44%), where always saying “no selectivity” gets 25. What follows comes from the same states as the rates above. The precursor's uptake is how often an empty site gains it for at least a second. Where the bound molecule stays that long, every collision is assumed to count, less any that a calculated saddle before that state turns back. Otherwise it's the collisions times the chance of its likeliest reaction that leaves its central atom there. It has a range where a product can fall back or carry that atom off, or where the whole molecule, if it ignored its neighbours, would fill most sites but leaves within a second, as the further step that uses that state up takes a second or no time. Where r²SCAN+rVV10 has a by-product leave within that second, its calculated exit is the further step, and gives no range. By our own criterion the inhibitor stays where a lone molecule takes the layer's form within 100 s at 100 Pa, and then can't return to the gas within a second. A form that loses an H to a metal, or an acidic one to a bare metallic nitride's N or a metal's adsorbed O (whose hop to the metal is assumed), stays instead unless it's over 0.2 eV uphill in free energy, with that H adsorbed or gone as H₂ at 0.1 Pa, and always where we lack the H's energy. The layer is then taken to be complete, unless heat removes one of its molecules, or takes one over the top of a scission on a metal (other than a β hydrogen's), within a second, which may only thin it, and the precursor then has no rate. Nor has it where a form that wouldn't last crosses such a top, or loses one of two fragments other than H, sooner than it returns to the gas. Otherwise, where no form stays the surface is taken to be clean, though a few molecules may still break there, and where only another form does, whose layer wasn't calculated, the precursor has no rate. A layer is full by our own cut-off on what a further molecule gains, and a missing molecule's site is as it was before the inhibitor came. Further bonds, cross-links and reactions of a molecule's leftover ligands are left out, and only a few sorts of loss were searched. A form that has given off a by-product is assumed not to return, though on a hydroxylated oxide it might, by taking a neighbouring OH's proton.", "the_inhibitor's_fate": {"TiN(100)": {"note": "These leave out its decomposition, which has no calculated rate.", "r²SCAN+rVV10": ["stays unless it decomposes", "stays unless it decomposes", "stays unless it decomposes"], "rev-vdW-DF2": ["stays unless it decomposes", "stays unless it decomposes", "stays unless it decomposes"], "optB88-vdW": ["stays unless it decomposes", "stays unless it decomposes", "stays unless it decomposes"]}, "Si₃N₄": {"r²SCAN+rVV10": ["reacts too slowly to stay", "reacts too slowly to stay", "reacts too slowly to stay"], "rev-vdW-DF2": ["reacts too slowly to stay", "reacts too slowly to stay", "reacts too slowly to stay"], "optB88-vdW": ["reacts too slowly to stay", "reacts too slowly to stay", "reacts too slowly to stay"], "HSE06-D3(BJ)": ["reacts too slowly to stay", "reacts too slowly to stay", "reacts too slowly to stay"], "ωB97M-V": ["reacts too slowly to stay", "reacts too slowly to stay", "reacts too slowly to stay"]}}, "log10_of_the_precursor's_uptake_on_TiN(100)_over_that_on_Si₃N₄": {"without the inhibitor": {"r²SCAN+rVV10": ["13.5 to 19.5", "11.1 to 16.0", "9.5 to 13.6"], "rev-vdW-DF2": ["12.0 to 16.9", "9.9 to 13.9", "8.4 to 11.8"], "optB88-vdW": ["10.8 to 15.2", "9.0 to 12.5", "7.7 to 10.7"], "spread": [4.3, 3.5, 2.9]}}, "at_250_C": {"the inhibitor": "By r²SCAN+rVV10, on TiN(100) the inhibitor stays unless it decomposes, and on Si₃N₄ it reacts too slowly to stay. On TiN(100) the layer's form lasts only if the H that it loses is carried off. On TiN(100) no rate is given for the layer's loss by heat. On Si₃N₄ the inhibitor would react in about 10^4.3 s, so a longer dose or a slightly lower barrier would leave some of it. On Si₃N₄ the inhibitor's own barrier is rough, as its top is no saddle.", "without the inhibitor": "By r²SCAN+rVV10, on TiN(100) the precursor is taken up by reacting (RuCp₂ → C₁₀H₉Ru* + H*, by C–H scission, on the face's metal atoms), at about 10^-6 s⁻¹, or at about 10^-1 s⁻¹ if the product of another path (RuCp₂ → C₁₀H₉Ru* + H*, by C–H scission, with the H going to the face's N), which can fall back, is used up at once. On TiN(100) that holds only if the H that it loses doesn't return. On Si₃N₄ the precursor is taken up by reacting (N–H* + RuCp₂ → N–Ru(C₅H₅)* + CpH), at under 10^-10 s⁻¹. Its calculated uptake is at least tenfold faster on TiN(100) by all 3 methods."}}, "run_times": {"about": "Measured hours of all the calculations that this pair draws on, most of which other records share. A card is a GPU.", "programs": ["dft", "dft", "PET-MAD-S 1.6.0", "dft-python", "simple-dftd3 1.7"], "r²SCAN+rVV10": {"core_hours": 1708.91, "card_hours": 0.4}, "rev-vdW-DF2": {"core_hours": 153.85}, "optB88-vdW": {"core_hours": 168.26}, "HSE06-D3(BJ)": {"core_hours": 1.26, "card_hours": 0.15}, "ωB97M-V": {"core_hours": 3.25, "card_hours": 0.28}, "searches, and other runs": {"core_hours": 738.87, "card_hours": 0.27}}}